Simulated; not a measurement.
{"formula": "CsRb2CaCl5", "space_group": "Immm", "property": "band gap", "method": {"name": "HSE06, without phonons or spin–orbit coupling, but for the values that name the coupling", "program": "dft"}, "notes": ["Coordinates of k are in the reciprocal axes of the conventional cell."], "structure": {"cell": {"a": 5.22, "b": 7.587, "c": 15.527}, "sites": [["Cs", "2a", 0, 0, 0], ["Rb", "4j", 0.5, 0, 0.2922], ["Ca", "2c", 0.5, 0.5, 0], ["Cl", "2d", 0.5, 0, 0.5], ["Cl", "8l", 0, 0.2464, 0.3728]], "relaxed_in": "r²SCAN+rVV10", "starting_structure": "a calculated one from the Alexandria database"}, "values": {"band_gap_eV": 6.06, "gap_type": "direct", "valence_top_at": "Γ", "conduction_bottom_at": "Γ", "least_direct_gap_eV": 6.06, "band_gap_with_spin_orbit_eV": 6.06}, "ground_state": {"method": "r²SCAN+rVV10", "program": "dft", "energy_above_hull_meV_per_atom": 24, "band_gap_eV": 5.26, "magnetic_order": "none"}, "notes_on_the_results": {"notes": ["The valence bands are as high at the zone-boundary point k = (0, 0, 1), to within 0.01 eV.", "Spin–orbit coupling doesn't change the gap in r²SCAN on this structure, and so is taken not to change HSE06's."], "on_the_method": {"known_error": "In our tests on 19 halides to which it gave over 6 eV, HSE06 was 2 eV narrower than the measured gap on average."}}, "run_times": {"this_property": ["HSE06 single point with band energies (9 atoms, 16 k-points, bands at 3 k-points): 6 s on 16 vCPUs (AMD EPYC).", "r²SCAN single point, 2 runs (9 atoms): 9 s (36 k-points) and 15 s (135 k-points) on 4 vCPUs (Intel Xeon).", "r²SCAN single point with band energies, 2 runs (9 atoms, 36 k-points): 10 s (bands at 8 k-points) and 16 s (bands at 48 k-points) on 4 vCPUs (Intel Xeon).", "r²SCAN+SOC single point with band energies (9 atoms, 36 k-points, with a search for the band edges over many further k-points): 18 s on 16 vCPUs (Intel Xeon).", "Together these used 9.7 vCPU-minutes.", "Of these, the runs added for a study of the band edges with spin–orbit coupling (methods run: r²SCAN, r²SCAN+SOC) used 8.1 vCPU-minutes.", "A calculation may also rest on runs that weren't added for it."]}}